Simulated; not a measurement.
{"formula": "BaCeCuSeS2", "space_group": "Cmcm", "property": "relaxed structure and formation energy", "method": {"name": "r²SCAN+rVV10", "program": "dft", "known_error": "On compounds with a large volume per atom in our tests, it missed measured formation enthalpies by 0.06 eV per atom and volumes by 1.7% on average. Its competing phases and elements may have used any of our builds. Put on one zero, their energies agreed within 0.13 meV per atom in nine of ten, but about one magnetic run in fifty ended in another state."}, "notes": ["A learned potential took the relaxation's first steps, and DFT finished it. No distortion of lower symmetry was looked for, except any that an order of spins or orbitals brings, so the crystal may be unstable against one.", "The hull is built from a list of measured and predicted phases of these elements, in the same method. Most of those were relaxed by a learned potential and then loosely by DFT, which in a few left the potential's cell as it was.", "In our tests the cohesive energies of 22 transition metals missed by 0.4 eV per atom on average, and a compound carries its elements' errors in proportion.", "Our list of phases has no other structure of this formula, so none was compared.", "r²SCAN leaves the 4f electron of trivalent Ce at the Fermi level, which can make an insulator a metal. A partly filled 4f shell has several states in r²SCAN, and a calculation can end in one that is up to 0.1 eV per atom above the lowest.", "Its gap is called direct or indirect in the zone of the magnetic cell, which is twice as large as the crystal's primitive cell and folds its bands.", "Beside the open 4f shell of trivalent Ce, Eu or Yb, the gap in r²SCAN+rVV10 usually opens at the 4f levels, and was 4 to 8 times too narrow in our tests on five oxides.", "r²SCAN+rVV10 can choose the wrong magnetic order, or give one to a crystal that really has none.", "The moment on Ce is the spin alone, without the orbital moment, which opposes the spin and is usually larger."], "caution": "Some of these results are doubtful; see the notes after them.", "structure": {"cell": {"a": 4.149, "b": 13.63, "c": 10.921}, "sites": [["Ba", "4c", 0, 0.2446, 0.25], ["Ce", "4a", 0, 0, 0], ["Cu", "4c", 0, 0.5323, 0.25], ["Se", "4c", 0, 0.9259, 0.25], ["S", "8f", 0, 0.3691, 0.5765]], "relaxed_in": "r²SCAN+rVV10", "before_relaxation": {"source": "a calculated one from the Open Quantum Materials Database", "space_group": "Cmcm", "cell": {"a": 4.159, "b": 14.07, "c": 10.989}, "sites": [["Ba", "4c", 0, 0.2416, 0.25], ["Ce", "4a", 0, 0, 0], ["Cu", "4c", 0, 0.5291, 0.25], ["Se", "4c", 0, 0.9206, 0.25], ["S", "8f", 0, 0.371, 0.579]]}}, "values": {"formation_energy_eV_per_atom": -1.906, "energy_above_hull_meV_per_atom": 16, "cohesive_energy_eV_per_atom": 5.17, "band_gap_eV": 0.4, "gap_is_direct": false, "least_direct_gap_eV": 0.41, "density_g_per_cm3": 5.21, "volume_Å3_per_atom": 25.74, "magnetic_order": "antiferromagnetic", "kind_of_order_is_decided_in_this_method": false, "net_moment_μB_per_formula_unit": 0.0, "dimensions_of_bonding": 3, "is_polar": false, "nearest_neighbours_Å": {"Cu–S": 2.32, "Cu–Se": 2.53, "Ce–S": 2.86, "Ba–S": 3.21}, "neighbours": {"Ba": "6 S (4 at 3.21 and 2 at 3.95 Å), 2 Se at 3.23 Å and 3 Cu (2 at 3.56 and 1 at 3.92 Å)", "Ce": "4 S at 2.86 Å, 2 Se at 2.91 Å and 4 Cu at 3.46 Å [CeS₄Se₂ octahedron, angles 87 to 93°]", "Cu": "2 S at 2.32 Å, 2 Se at 2.53 Å and 4 Ce at 3.46 Å [CuS₂Se₂ tetrahedron]", "Se": "2 Cu at 2.53 Å (110° apart), 2 Ce at 2.91 Å and 2 Ba at 3.23 Å", "S": "1 Cu at 2.32 Å, 2 Ce at 2.86 Å and 3 Ba (2 at 3.21 and 1 at 3.95 Å)"}, "lowest_mixture_of_other_formulas": [{"formula": "BaCeCuS3", "space_group": "Cmcm", "share_of_atoms": 0.667, "formation_energy_eV_per_atom": -1.966, "structure_is_by_analogy": true}, {"formula": "BaCeCuSe3", "space_group": "Pnma", "share_of_atoms": 0.333, "formation_energy_eV_per_atom": -1.835, "structure_is_by_analogy": true}], "energy_above_that_mixture_meV_per_atom": 16}, "notes_on_the_results": {"notes": ["Through its 2 Se and 6 S, Ba shares faces with 2 Ba, edges with 4 Ba, 6 Ce and 3 Cu, and corners with 4 Ce and 4 Cu. Through its 2 Se and 4 S, Ce shares edges with 6 Ba, 2 Ce and 4 Cu, and corners with 4 Ba and 2 Ce (Ce–Se–Ce 139°). Through its 2 Se and 2 S, Cu shares edges with 3 Ba and 4 Ce, and corners with 4 Ba and 2 Cu (Cu–Se–Cu 110°).", "The formation energy is relative to bcc Ba, fcc Ce, fcc Cu, trigonal Se and orthorhombic S₈.", "The magnetic order is undecided, since the states that were compared may fill their orbitals differently."]}, "run_times": {"relaxation_and_ground_state": ["The learned potential PET-MAD, first guess at the structure, which DFT may not use (12 atoms): 9 s on 4 vCPUs (AMD EPYC).", "r²SCAN+rVV10 single point (12 atoms, 48 k-points, spin-polarised): 5.6 min on 4 vCPUs (Intel Xeon).", "r²SCAN+rVV10 single point, 15 runs (spin-polarised): from 65 s (12 atoms, 108 k-points, light settings) to 28 min (24 atoms, 144 k-points) on 16 vCPUs (Intel Xeon), summing to 66 min.", "r²SCAN+rVV10 relaxation, 2 runs (144 k-points, spin-polarised): 4.8 min (12 atoms, 7 steps) and 6.5 min (24 atoms, 6 steps) on 16 vCPUs.", "r²SCAN+rVV10 single point (12 atoms, 120 k-points, light settings): 28 s on 4 vCPUs (Intel Xeon).", "r²SCAN+rVV10 single point (48 atoms, 36 k-points, spin-polarised, light settings): 3.6 min on 16 vCPUs (Intel Xeon).", "r²SCAN+rVV10 single point with band energies, 2 runs (24 atoms, 144 k-points, spin-polarised): 25 min (bands at 15 k-points) and 27 min (bands at 89 k-points) on 16 vCPUs (Intel Xeon).", "Together these used 36 vCPU-hours."]}}